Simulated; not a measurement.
{"formula": "Mg4TiN4", "space_group": "P-1", "property": "surface energy and band edges", "of": {"face": "(-2 2 1)", "termination": "MgN (out of Mg4TiN4), with Mg3TiN3 (out of Mg4TiN4) at 1.50 Å and Mg4TiN4 at 3.02 Å beneath it as cut"}, "method": {"name": "r²SCAN on a slab, with HSE06 for the band edges that are marked so", "program": "dft", "known_error": "In our tests on ten faces, ionisation energies were on average 0.4 eV off in HSE06 and 0.8 in r²SCAN, and up to 1.1 and 1.7 too low (MgO), and seven faces' affinities 0.3 and 0.4 eV off on average, and up to 0.9 and 1.2; the surface energy is untested."}, "notes": ["The band edges are the crystal's own, and leave out the face's states in the gap.", "The cut isn't flat, but goes round some atoms.", "The cut breaks 24.5 Mg–N (2.09 to 2.36 Å) bonds per nm², for the two new faces together.", "The slab is bare and stoichiometric. A learned potential (PET-OMat) chose its cut and starting positions, from which r²SCAN relaxed it, with its middle held. A reconstruction may have been missed.", "The remaining notes are on the crystal's structure and ground state.", "The gap in r²SCAN is typically 20 to 30% too narrow, by our tests."], "caution": "Some of these results are doubtful; see the notes after them.", "structure": {"cell": {"a": 5.424, "b": 5.443, "c": 8.218, "alpha": 70.68, "beta": 83.59, "gamma": 68.87}, "sites": [["Mg", "2i", 0.2267, 0.3235, 0.2957], ["Mg", "2i", 0.2366, 0.5549, 0.9259], ["Mg", "2i", 0.242, 0.9793, 0.0867], ["Mg", "2i", 0.2548, 0.7401, 0.5028], ["Ti", "2i", 0.2222, 0.1072, 0.7301], ["N", "2i", 0.0063, 0.9148, 0.696], ["N", "2i", 0.01, 0.309, 0.8792], ["N", "2i", 0.3404, 0.3196, 0.5267], ["N", "2i", 0.4929, 0.8088, 0.8915]], "relaxed_in": "r²SCAN", "starting_structure": "a calculated one from the Materials Project", "slab": {"atoms": 198, "thickness_A": 16.9, "surface_cell": {"a": 8.96, "b": 15.51, "gamma": 90.3}}}, "values": {"surface_energy_J_per_m2": 2.08, "ionisation_energy_eV": 4.66, "electron_affinity_eV": 2.44, "ionisation_energy_hse06_eV": 5.11, "electron_affinity_hse06_eV": 2.33, "gap_at_face_eV": 0.94, "filled_surface_states_above_valence_top_eV": 0.63, "empty_surface_states_below_conduction_bottom_eV": 0.66, "tensile_surface_stress_averaged_over_directions_N_per_m": -0.8, "outer_atoms_move_out_from_slab_middle_A": {"Mg": {"least": -0.42, "greatest": -0.23}, "N": {"least": -0.14, "greatest": 0.03}}}, "ground_state": {"method": "r²SCAN", "program": "dft", "energy_above_hull_meV_per_atom": 34, "magnetic_order": "none"}, "notes_on_the_results": {"notes": ["Relaxing forms new Mg–N bonds of 2.02 Å in place of severed ones.", "It moves Mg atoms by up to 1.7 Å, so the values are of a face that has rearranged, and may no longer end as it was cut.", "Another cut of this face gives 2.08 J/m²."]}, "run_times": {"this_property": ["The learned potential PET-OMat, first guess at the structure, which DFT may not use (18 atoms): 11 s on 4 vCPUs (AMD EPYC).", "The learned potential PET-OMat, screening and relaxations of candidate slabs, 3 runs (at most 128 atoms): from 1.8 min (1 face) to 7.7 min (18 faces) on 16 vCPUs (Intel Xeon), summing to 11 min.", "r²SCAN relaxation in a fixed cell, 7 runs (cell with vacuum): from 13 s (54 atoms, 6 k-points, 4 steps) to 5.6 min (198 atoms, 6 k-points, 8 steps) on 16 vCPUs, summing to 14 min.", "r²SCAN relaxation in a fixed cell (72 atoms, 6 k-points, cell with vacuum, 5 steps): 4 s on one H100 GPU.", "r²SCAN single point, 13 runs: from 10 s (18 atoms, 96 k-points) to 2.9 min (198 atoms, 8 k-points, cell with vacuum) on 16 vCPUs (AMD EPYC), summing to 11 min.", "r²SCAN single point (18 atoms, 72 k-points): 14 s on 4 vCPUs (AMD EPYC).", "r²SCAN single point, 2 runs (12 k-points, cell with vacuum): 3 s (72 atoms) and 4 s (90 atoms) on one H100 GPU.", "r²SCAN single point with band energies, 4 runs (cell with vacuum): from 87 s (90 atoms, 12 k-points, bands at 22 k-points) to 6.3 min (198 atoms, 8 k-points, bands at 17 k-points) on 16 vCPUs (AMD EPYC), summing to 14 min.", "r²SCAN single point with band energies, 2 runs (18 atoms, bands at 1 k-point): 8 s (32 k-points) and 13 s (60 k-points) on 4 vCPUs (AMD EPYC).", "HSE06 single point with band energies (18 atoms, 60 k-points, bands at 1 k-point): 33 s on 16 vCPUs (AMD EPYC).", "HSE06 single point, 2 runs (cell with vacuum): 18 min (54 atoms, 6 k-points) and 86 min (72 atoms, 4 k-points) on 16 vCPUs (AMD EPYC).", "HSE06 single point, 2 runs (126 atoms, cell with vacuum): 56 min (2 k-points) and 3.4 h (4 k-points) on 32 vCPUs (Intel Xeon).", "Together these used 181 vCPU-hours and 11 s of an H100.", "These runs were for 4 cuts of its faces together."]}}